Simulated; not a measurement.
{"formula": "AgAlTe2", "space_group": "I-42d", "property": "core-level shift in X-ray photoemission", "of": {"line": "Ag 3d", "reference": "silver, in space group 225"}, "method": {"name": "r²SCAN without spin–orbit coupling, with a core electron taken out of one atom in a supercell of 64 atoms, and the valence electrons relaxed (ΔSCF). Our own script subtracts the reference crystal's result", "program": "VASP 6.6.1, with our DFT code and pydefect 0.10.1 for a charged supercell's images", "known_error": "In our tests on 31 lines of mostly covalent crystals with a gap and no oxygen or halogen, it missed the measured shifts by 0.3 eV on average, usually too high, and by about 0.9 in diamond, AlN and ZnS, while in ionic oxides most shifts were about 1 eV too high."}, "notes": ["The hole leaves the supercell charged. The screening part includes a correction of +0.22 eV for its periodic images, with the electrons' permittivity of 7.5 to 7.7 that our DFT code gives in r²SCAN.", "Counted from the valence band's top, as the known error's measurements of such crystals are too, a shift tells as much of that top as of the atom's charge. Counted from the Fermi level, as most spectra are, the line would lie higher by up to that top's real distance from the conduction band. The top is r²SCAN's, whose error differs between kinds of state, so a small shift between two crystals with unlike tops may be the functional's.", "If the valence band's top is mainly of the p states of Te, spin–orbit coupling would raise it, and the shift with it, by tenths of an eV.", "A positive shift is a higher binding energy than the reference's. The initial-state part is from the level's depth in the ground state, and the screening part is positive where the hole is screened less well than in the reference. Satellites, vibrations and surfaces are left out.", "The level's depth is from the crystal's own cell, and the screening part from two runs of the supercell with the same settings, with the hole and without. There the hole's atom is a species of its own, and the others may have softer PAW files.", "The reference was calculated at its measured structure.", "The remaining notes are on the crystal's structure and ground state.", "r²SCAN+rVV10 puts Cu's and Ag's filled d levels too high, so such a compound's gap is typically 0.6 to 1.1 eV too narrow, and can close.", "With spin–orbit coupling a gap in r²SCAN+rVV10 is usually too narrow, so it needn't be nearer the real one than the gap without."], "values": {"binding_energy_from_the_valence_band_top_eV": 367.85, "binding_energy_shift_eV": -0.45, "initial_state_part_eV": -1.27, "screening_part_eV": 0.82, "counted_from": "the valence band's top", "reference_counted_from": "the Fermi level"}, "structure": {"cell": {"a": 6.344, "c": 12.019}, "sites": [["Ag", "4a", 0, 0, 0], ["Al", "4b", 0, 0, 0.5], ["Te", "8d", 0.2706, 0.25, 0.125]], "relaxed_in": "r²SCAN+rVV10", "starting_structure": "a measured one from the Crystallography Open Database"}, "ground_state": {"method": "r²SCAN+rVV10", "program": "our DFT code", "energy_above_hull_meV_per_atom": 0, "magnetic_order": "none"}, "run_times": {"this_property": ["Our DFT code, r²SCAN DFPT permittivity and Born charges with their ground state (8 atoms, 75 k-points, 6×6×6 k-mesh for the density and further k-points of its own for the field's response): 39 s on 16 vCPUs (Intel Xeon).", "pydefect, image-charge correction: 1 s on 4 vCPUs (AMD EPYC).", "Its runs, timed or not, include those on its reference."]}}